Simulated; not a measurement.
{"formula": "BaSm2PtO5", "space_group": "P4/mbm", "property": "surface energy and band edges", "of": {"face": "(1 0 0)", "termination": "Sm, with 2 O at 1.25 Å beneath it as cut"}, "method": {"name": "r²SCAN on a slab, with HSE06 for the band edges that are marked so", "program": "our DFT code", "known_error": "In our tests on ten faces, ionisation energies were on average 0.4 eV off in HSE06 and 0.8 in r²SCAN, and up to 1.1 and 1.7 too low (MgO), and seven faces' affinities 0.3 and 0.4 eV off on average, and up to 0.9 and 1.2; the surface energy is untested."}, "notes": ["The band edges are the crystal's own, and leave out the face's states in the gap.", "The cut isn't flat, but goes round some atoms.", "The cut breaks 25.3 Sm–O (2.47 to 2.55 Å) and 10.1 Ba–O (2.99 Å) bonds per nm², for the two new faces together.", "The band edges leave out the 4f levels of Sm, which may really lie in the gap and set the ionisation energy or the affinity.", "The slab is bare and stoichiometric. A learned potential (PET-OMat) chose its cut and starting positions, from which r²SCAN relaxed it, with its middle held. A reconstruction may have been missed.", "The remaining notes are on the crystal's structure and ground state.", "Sm is calculated as trivalent, with its 4f electrons held in the core, so their moment and levels are left out. Its PAW file is pslibrary's, regenerated with an added f projector that was set by agreement with VASP.", "Sm's empty 4f level may really lie below the conduction band, and narrow the gap.", "The gap in r²SCAN is usually too narrow, unless a real 4f level lies inside it.", "With spin–orbit coupling a gap in r²SCAN is usually too narrow, so it needn't be nearer the real one than the gap without.", "The ground state's values with spin–orbit coupling are our DFT code's without it, plus the changes that VASP finds in r²SCAN, since our DFT code can't add it with our PAW files that hold 4f electrons in the core."], "caution": "Some of these results are doubtful; see the notes after them.", "structure": {"cell": {"a": 6.683, "c": 5.915}, "sites": [["Ba", "2a", 0, 0, 0], ["Sm", "4h", 0.1734, 0.6734, 0.5], ["Pt", "2d", 0, 0.5, 0], ["O", "2b", 0, 0, 0.5], ["O", "8k", 0.3603, 0.8603, 0.256]], "relaxed_in": "r²SCAN", "starting_structure": "a measured one from the Crystallography Open Database", "slab": {"atoms": 54, "thickness_A": 20.0, "surface_cell": {"a": 5.92, "b": 6.68, "gamma": 90.0}}}, "values": {"surface_energy_J_per_m2": 1.75, "ionisation_energy_eV": 1.51, "electron_affinity_eV": -1.43, "ionisation_energy_hse06_eV": 2.04, "electron_affinity_hse06_eV": -1.86, "gap_at_face_eV": 0.66, "empty_surface_states_below_conduction_bottom_eV": 2.28, "tensile_surface_stress_averaged_over_directions_N_per_m": 0.4, "outer_atoms_move_out_from_slab_middle_A": {"Sm": -0.41}}, "ground_state": {"method": "r²SCAN", "program": "our DFT code", "energy_above_hull_meV_per_atom": 0, "magnetic_order_without_4f_moments": "none"}, "notes_on_the_results": {"notes": ["The ionisation energy lies outside the usual range, so it may be wrong.", "The lowest of the face's empty states lies only 0.85 eV under the vacuum level, and so may reach well outside the face.", "The values leave out spin–orbit coupling, which takes the crystal's gap from 2.94 to 2.80 eV, and can move both band edges.", "Another cut of this face gives 1.54 J/m².", "The remaining notes are on the crystal's structure and ground state.", "The ground state's band edges weren't searched for again with spin–orbit coupling, so its gap with that may be too wide."]}, "run_times": {"this_property": ["The learned potential PET-OMat, first guess at the structure, which DFT may not use (18 atoms): 10 s on 4 vCPUs (AMD EPYC).", "The learned potential PET-OMat, screening and relaxations of candidate slabs, 3 runs (at most 128 atoms): from 1.8 min (1 face) to 13 min (13 faces) on 16 vCPUs, summing to 17 min.", "Our DFT code, r²SCAN relaxation in a fixed cell, 8 runs (cell with vacuum): from 28 s (36 atoms, 9 k-points, 6 steps) to 1.9 min (108 atoms, 6 k-points, 7 steps) on 16 vCPUs (AMD EPYC), summing to 6.8 min.", "Our DFT code, r²SCAN single point, 8 runs (cell with vacuum): from 24 s (54 atoms, 9 k-points) to 67 s (108 atoms, 6 k-points) on 16 vCPUs (AMD EPYC), summing to 5.2 min.", "Our DFT code, r²SCAN single point, 9 runs: from 14 s (18 atoms, 54 k-points) to 58 s (72 atoms, 2 k-points, cell with vacuum) on 4 vCPUs (AMD EPYC), summing to 5.0 min.", "Our DFT code, r²SCAN single point with band energies, 4 runs (cell with vacuum): from 71 s (54 atoms, 12 k-points, bands at 22 k-points) to 2.8 min (108 atoms, 6 k-points, bands at 14 k-points) on 16 vCPUs (AMD EPYC), summing to 7.2 min.", "Our DFT code, r²SCAN single point with band energies, 2 runs (18 atoms, 36 k-points, bands at 1 k-point): 11 to 12 s each on 4 vCPUs (AMD EPYC).", "Our DFT code, HSE06 single point with band energies (18 atoms, 36 k-points, bands at 3 k-points): 2.0 min on 16 vCPUs (AMD EPYC).", "Our DFT code, HSE06 single point, 4 runs (cell with vacuum): from 5.4 min (36 atoms, 9 k-points) to 85 min (54 atoms, 4 k-points) on 16 vCPUs (AMD EPYC), summing to 2.1 h.", "Together these used 44 vCPU-hours.", "These runs were for 4 cuts of its faces together."]}}